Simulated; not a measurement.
{"formula": "CsZnInCl4", "space_group": "P2_1/m", "property": "band gap", "method": {"name": "HSE06, without phonons or spin–orbit coupling, but for the values that name the coupling", "program": "dft", "known_error": "In our tests on 31 oxides and halides of Zn, Cd, Ga, In, Ge, Sn or Sb, HSE06's gap was nearly always narrower than the measured one, by 0.55 eV on average."}, "notes": ["HSE06's band edges were sought on its k-mesh, at points where the ground state's bands lie at or near their edges, and where its own levels pointed to a narrower gap. So a place that symmetry doesn't fix is usually taken from those bands, and is only rough.", "Coordinates of k are in the reciprocal axes of the conventional cell."], "values": {"band_gap_eV": 3.68, "gap_type": "indirect", "valence_top_at": "zone-boundary point k = (0.5, 0.5, −0.5)", "conduction_bottom_at": "near k = (0.5, 0.23, −0.5)", "least_direct_gap_eV": 3.72, "least_direct_gap_at": "near k = (0.5, 0.23, −0.5)", "band_gap_with_spin_orbit_eV": 3.66}, "structure": {"cell": {"a": 6.362, "b": 7.069, "c": 9.44, "beta": 102.86}, "sites": [["Cs", "2e", 0.2304, 0.25, 0.099], ["Zn", "2e", 0.4002, 0.25, 0.7143], ["In", "2e", 0.8367, 0.25, 0.4967], ["Cl", "2e", 0.3634, 0.25, 0.4676], ["Cl", "2e", 0.75, 0.25, 0.8277], ["Cl", "4f", 0.2434, 0.5124, 0.7795]], "relaxed_in": "r²SCAN+rVV10", "starting_structure": "a calculated one from the Alexandria database"}, "ground_state": {"method": "r²SCAN+rVV10", "program": "dft", "energy_above_hull_meV_per_atom": 3, "band_gap_eV": 3.15, "magnetic_order": "none"}, "notes_on_the_results": {"notes": ["At their nearest, the two edges' k-points lie 0.24 Å⁻¹ apart.", "The gap with spin–orbit coupling is HSE06's, less the 0.02 eV that the coupling takes from the gap in r²SCAN on this structure."]}, "run_times": {"this_property": ["HSE06 single point with band energies (14 atoms, 12 k-points, bands at 6 k-points): 17 s on 16 vCPUs (Intel Xeon).", "r²SCAN single point, 2 runs (14 atoms): 7 s (24 k-points) and 26 s (90 k-points) on 4 vCPUs (Intel Xeon).", "r²SCAN single point with band energies, 2 runs (14 atoms, 24 k-points): 16 s (bands at 80 k-points) and 19 s (bands at 34 k-points) on 16 vCPUs (Intel Xeon).", "r²SCAN single point with band energies (14 atoms, 24 k-points, bands at 27 k-points): 19 s on 4 vCPUs (Intel Xeon).", "r²SCAN+SOC single point with band energies (14 atoms, 24 k-points, with a search for the band edges over many further k-points): 30 s on 16 vCPUs (Intel Xeon).", "Together these used 25 vCPU-minutes.", "Of these, the runs added for a study of the band edges with spin–orbit coupling (methods run: r²SCAN, r²SCAN+SOC) used 21 vCPU-minutes.", "A calculation may also rest on runs that weren't added for it."]}}